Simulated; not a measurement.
{"formula": "CaMnGe2O7", "space_group": "C2", "property": "effective masses", "method": {"name": "r²SCAN+U without spin–orbit coupling or phonons, as the bare bands' conductivity masses, averaged over each edge's carriers at 300 K", "program": "The DFT code and BoltzTraP2 26.3.1"}, "notes": ["A carrier's mass is the harmonic mean over directions.", "The distance to the next band is the least at one k-point, among the states within 0.1 eV of the edge.", "A density-of-states mass is that of one band with both spins which would hold as many carriers.", "The moments are held in their order, which a real crystal may have lost at 300 K. Another order, even of nearly the same energy, can halve or double a heavy mass.", "These masses can depend strongly on the U, and with the same U two codes differed by a quarter in one of our tests. Real carriers in such a crystal may hop as small polarons, which are left out.", "Coordinates of k are in the reciprocal axes of the conventional cell.", "The remaining notes are on the crystal's structure and ground state.", "In our tests on oxides, the gap in r²SCAN with a U missed measured ones by 0.5 eV on average, and was about as often too wide as too narrow.", "r²SCAN+U can choose the wrong magnetic order, or give one to a crystal that really has none."], "caution": "Some of these results are doubtful; see the notes after them.", "structure": {"cell": {"a": 6.794, "b": 8.246, "c": 4.703, "beta": 99.88}, "sites": [["Ca", "2a", 0, 0, 0], ["Mn", "2a", 0, 0.599, 0], ["Ge", "4c", 0.2238, 0.2663, 0.4265], ["O", "2b", 0, 0.1752, 0.5], ["O", "4c", 0.1113, 0.7757, 0.2464], ["O", "4c", 0.1796, 0.4443, 0.2268], ["O", "4c", 0.2081, 0.6077, 0.786]], "relaxed_in": "r²SCAN+U (U = 1.7 eV on Mn)", "starting_structure": "a calculated one from the Alexandria database"}, "values": {"electron_mass_mₑ": 1.4, "electron_masses_by_direction_mₑ": {"at 25° from [101]": 0.7, "along b": 1.4, "at 4° from [10−1]": 29}, "electron_density_of_states_mass_mₑ": 2.5, "effective_density_of_conduction_states_at_300_K_per_cm3": 1e+20, "conduction_bottom_at": "near k = (0.73, 0, −0.38)", "distance_to_the_next_conduction_band_of_its_spin_eV": 0.55, "distance_to_the_conduction_bottom_of_the_other_spin_eV": 1.52, "hole_mass_mₑ": 5.2, "hole_masses_by_direction_mₑ": {"along b": 2.9, "at 4° from the normal to the ab plane": 6.1, "at 4° from a": 15}, "hole_density_of_states_mass_mₑ": 4.9, "effective_density_of_valence_states_at_300_K_per_cm3": 2.7e+20, "valence_top_at": "zone-boundary point k = (0, 0, 0.5)", "distance_to_the_next_valence_band_of_its_spin_eV": 0.16, "distance_to_the_valence_top_of_the_other_spin_eV": 0.04}, "ground_state": {"method": "r²SCAN+U", "program": "dft", "energy_above_hull_meV_per_atom": 84, "magnetic_order": "ferromagnetic", "kind_of_order_is_decided_in_this_method": false}, "notes_on_the_results": {"notes": ["HSE06 puts the conduction bottom at zone-boundary point k = (0, 1, 0.5), so the electrons' masses may differ from these.", "The gap of these bands, 1.58 eV, is well under HSE06's, 2.70, but HSE06 can overstate the gaps of such compounds, so either may be the nearer.", "The remaining notes are on the crystal's structure and ground state.", "The magnetic order is undecided, since the lowest states are too close to rank with confidence."], "on_the_method": {"known_error": "We have no test on magnets or on bands as narrow as its holes', whose masses depend strongly on the functional and the U, and whose real carriers often hop as small polarons."}}, "run_times": {"this_property": ["r²SCAN+U single point with band energies, 6 runs (11 atoms, 384 k-points, spin-polarised): from 18 s (bands at 1 k-point) to 42 s (bands at 320 k-points) on 16 vCPUs (AMD EPYC), summing to 3.4 min.", "BoltzTraP2, band interpolation and Boltzmann transport (11 atoms, 6 bands, 652 irreducible k-points): 11 s on 4 vCPUs (AMD EPYC).", "Together these used 54 vCPU-minutes."]}}